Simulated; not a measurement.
{"series": "Core levels after adsorption of the hydrides of C, N, O and F on bare Cu(100)", "what_changes": "the element", "about": "These values are gathered from the members' own records, and the series may have further members that aren't given here. A pair of members is compared in the methods that have both. The methods disagree on it if two put it in opposite orders, each by more than any stated margin, and it's otherwise too close to tell if one is within that margin. Signs are counted likewise. A percentage is null where the mean size is within the margin. Agreement between methods doesn't show that they're right.", "quantities": [{"quantity": "shift of the named atom's line from the free molecule's, in eV", "methods_and_checks": ["Plane-wave PAW DFT in VASP 6.6.1, as the difference of total energies with and without a core hole, corrected on a surface for the hole's periodic images. Each functional takes the same structure, which r²SCAN+rVV10 in our DFT code relaxed, mostly from a learned potential's proposal. Each element's binding energies are tied to one measured line, so the functionals' agreement on their size shows little, and it's their changes between members that test them. The runs have a frozen core, and on our test molecules r²SCAN's 2p shifts of Al, Si, P and S were on average 6 to 7% larger than all-electron PySCF's, by up to 0.6 eV, and some metals' were off by as large a share or more. A small shift whose initial- and final-state parts nearly cancel can be off by a larger one. A member with unlike atoms of an element gives the sort that its note names. Unless the quantity names an element, that atom can be of another element from one member to the next, as the one that binds comes first. Outside metals each face has its own zero, its vacuum level, so a change of binding energy between faces includes that of their potentials, and spectra wouldn't show it as it stands. Members can differ in their site and coverage, and their own records have the known errors."], "members": [{"member": "NH3", "note": "1s of N in NH3, bonded to 3 H, and to Cu of the surface; counted from free NH3's N bonded to 3 H", "r²SCAN": -0.72, "RPBE": -0.99, "PBEsol": -0.73}, {"member": "H2O", "note": "1s of O in H2O, bonded to 2 H, and to Cu of the surface; counted from free H2O's O bonded to 2 H", "r²SCAN": -1.93, "RPBE": -2.24, "PBEsol": -1.98}], "agreement": {"margin": 0.1, "all methods": {"on_each_member's_sign": {"agree": 2, "disagree": 0}, "on_each_pair's_order": {"agree": 1, "disagree": 0}}, "RPBE against r²SCAN": {"on_each_member's_sign": {"agree": 2, "disagree": 0}, "on_each_pair's_order": {"agree": 1, "disagree": 0}, "mean_difference": -0.29, "mean_absolute_difference_as_percent_of_the_mean_size": 21.9, "mean_absolute_difference_in_changes_between_members_as_percent_of_their_mean_size": 3.3}, "PBEsol against r²SCAN": {"on_each_member's_sign": {"agree": 2, "disagree": 0}, "on_each_pair's_order": {"agree": 1, "disagree": 0}, "mean_difference": -0.03, "mean_absolute_difference_as_percent_of_the_mean_size": 2.3, "mean_absolute_difference_in_changes_between_members_as_percent_of_their_mean_size": 3.3}}}, {"quantity": "shift from the substrate's own line, of a surface atom that the species has changed, in eV", "methods_and_checks": ["Plane-wave PAW DFT in VASP 6.6.1, as the difference of total energies with and without a core hole, corrected on a surface for the hole's periodic images. Each functional takes the same structure, which r²SCAN+rVV10 in our DFT code relaxed, mostly from a learned potential's proposal. Each element's binding energies are tied to one measured line, so the functionals' agreement on their size shows little, and it's their changes between members that test them. The runs have a frozen core, and on our test molecules r²SCAN's 2p shifts of Al, Si, P and S were on average 6 to 7% larger than all-electron PySCF's, by up to 0.6 eV, and some metals' were off by as large a share or more. A small shift whose initial- and final-state parts nearly cancel can be off by a larger one. A member with unlike atoms of an element gives the sort that its note names. Unless the quantity names an element, that atom can be of another element from one member to the next, as the one that binds comes first. Outside metals each face has its own zero, its vacuum level, so a change of binding energy between faces includes that of their potentials, and spectra wouldn't show it as it stands. Members can differ in their site and coverage, and their own records have the known errors."], "members": [{"member": "NH3", "note": "2p3/2 of surface Cu bonded to 8 Cu, and to N of the species", "r²SCAN": -0.39, "RPBE": -0.39, "PBEsol": -0.38}, {"member": "H2O", "note": "2p3/2 of surface Cu bonded to 8 Cu, and to O of the species", "r²SCAN": -0.47, "RPBE": -0.48, "PBEsol": -0.48}], "agreement": {"margin": 0.1, "all methods": {"on_each_member's_sign": {"agree": 2, "disagree": 0}, "on_each_pair's_order": {"agree": 0, "disagree": 0, "too_close_to_tell": 1}}, "RPBE against r²SCAN": {"on_each_member's_sign": {"agree": 2, "disagree": 0}, "on_each_pair's_order": {"agree": 0, "disagree": 0, "too_close_to_tell": 1}, "mean_difference": -0.005, "mean_absolute_difference_as_percent_of_the_mean_size": 1.2, "mean_absolute_difference_in_changes_between_members_as_percent_of_their_mean_size": null}, "PBEsol against r²SCAN": {"on_each_member's_sign": {"agree": 2, "disagree": 0}, "on_each_pair's_order": {"agree": 0, "disagree": 0, "too_close_to_tell": 1}, "mean_difference": 0.0, "mean_absolute_difference_as_percent_of_the_mean_size": 2.3, "mean_absolute_difference_in_changes_between_members_as_percent_of_their_mean_size": null}}}]}